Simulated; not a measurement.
{"property": "capture of carriers at a defect's level", "host": "silicon", "formula": "Si", "space_group": "Fd-3m", "defect": "Au on a site of Si next to Sb on a site of Si", "symbol": "Au_Si–Sb_Si", "level": "(+1/0)", "series": ["Capture at the levels of Au_Si–Sb_Si in silicon", "Capture at the (+1/0) level of Au_Si in silicon, alone and with a neighbouring defect", "Capture at the (+1/0) level of Sb_Si in silicon, alone and with a neighbouring defect"], "method": "Every value is calculated by DFT, and not measured, in our plane-wave PAW DFT code. Each is under its method's name: the screened hybrid HSE06; DD-r²SCAN, which is r²SCAN with a share of 1/ε∞ = 0.089 of unscreened exact exchange; the middle-range hybrid HISS; or plain r²SCAN, whose gap is too narrow. The cell has 216 sites, on r²SCAN's lattice, with a shifted 2×2×2 k-mesh and smooth cutoffs centred on 330 eV (HSE06 and HISS) and 420 eV (DD-r²SCAN and r²SCAN). Each charge's start came from a search of many sites, shapes and spins in r²SCAN and HSE06, on an earlier build. HSE06 relaxed those starts. To find two states that a downhill path joins, one charge's structure is then given the other charge and relaxed. Each method relaxed both states at those spins, and followed each along the line through the minima, with closed shells kept unpolarised. Lower electronic states were searched for at both minima's structures, and not at the other points. The points take a looser SCF tolerance than the default, which moved a test's energy by under 0.2 meV. Where the carrier leaves its orbital on the defect, the difference of the two curves is extended as a straight line. Levels have Kumagai and Oba's correction (Phys. Rev. B 89, 195205), and count from that method's own band edges. Cross-sections follow Alkauskas, Yan and Van de Walle (Phys. Rev. B 90, 075202), on each method's anharmonic curves. All take HSE06's electron–phonon coupling with the bands within 26 meV of the edge, uncorrected for the cell's charge, and a point charge's Sommerfeld factor at HSE06's harmonic mean mass. That analysis is by our own code. There is no spin–orbit coupling, dispersion term, vibrational entropy or narrowing of the gap by vibrations.", "lab_check": {"result": "This kind missed most of the marks that were set before it was compared with measurements. Only its levels passed. The figures are HSE06's, mostly for Si, Ge and GaN, and no gate oxide or silicon nitride was checked.", "levels": "Passed in HSE06 and DD-r²SCAN, and missed in the other two. 55 of 57 were found, and missed by 0.13 eV on average (10% of the gap), and by up to 0.67. DD-r²SCAN's missed by 0.13, HISS's by 0.18 and r²SCAN's by 0.28. Differences within a host missed by 0.14 eV, which is 90% of their mean size, though those over 0.2 eV had the right sign in 93% of pairs. The only three in oxides (Ga₂O₃ and ZnO) were all about 0.4 eV too shallow (34 to 71% of their depth). HSE06's gaps of GaN and AlN are 8% too narrow, and the other hybrids' 5 to 16% too wide. Oxides' gaps may be further off.", "relaxation_energies": "Missed. 20 were too large by 0.17 eV on average (53% of the measured mean), as an offset and not a factor, and the other hybrids' were larger still. In GaN about 0.07 eV of that comes from how the measured ones are defined. Changes within a host were good to 28%, and those over 0.1 eV had the right sign in 96% of pairs. Ten phonon energies were 37% too low, largely as they leave out the ions beyond the cell.", "light": "Missed. All 16 energies were too low, by 0.45 eV on average (17%; DD-r²SCAN's missed by 12% and HISS's by 11%) and by up to 1.3 in ZnO, though changes over 0.2 eV within a host all had the right sign. Ten widths in GaN were within 11% on average, but their order was unreliable.", "cross_sections": "Missed badly. 30 of 44 got a value. The 16 that release under three times their relaxation energy were off by a median factor of 10, and by up to 10⁵. The other 14 were off by a median factor of about 6,000, and by up to 10¹⁰ or more, nearly all too low, as were all 7 at attractive centres.", "barriers": "Missed. The cross-sections' own had a value for only 11, which missed by 0.02 eV on average, or as much as their size. Of the 16 classical barriers on the curves, 8 were under 0.1 eV, and the rest were 0.12 to 2.3 eV. So a high barrier or a small cross-section here doesn't show that the real capture is slow."}, "known_error": "A random sample, of 69 levels of 25 defects, was repeated in HSE06 in a cell about twice as large, at one k-point. In gaps over 2 eV the levels moved by 0.3% of the gap on average, the relaxation energies by 1.5% of their mean and the barriers by 5% of theirs. In narrower gaps those were 1.3%, 7% and 27%, the last mostly in a few cases. Cross-sections typically moved under twofold, but at worst by over 10⁵ (in Ge). By the later, fuller set of those repeats, about one in nine distances between the minima, and one in seven Huang–Rhys factors, moved by 10% or more. Searching 26 crossings in all coordinates changed their barriers by about 20% of their mean, and lowered 5 by over 0.1 eV. In a small cell, VASP's HSE06 repeated 172 sums of the two relaxation energies to 0.3% of their mean in the wider gaps, and to 0.5% in the narrower. In one more it ended in another electronic state, and was 55% higher. A barrier that rests on an extended curve is rough. Searching 61 defects again, with three times the random moves, found a lower state at 7 of their 183 stable charges (4%).", "definitions": "Q is the mass-weighted distance along the straight line from the higher charge's minimum (x = 0) to the lower's (x = 1). A charge's relaxation energy is its energy at the other's structure above its own minimum. Its phonon energy is from the cell's curvature along Q about that minimum, and its Huang–Rhys factor counts the phonons in its relaxation. A barrier on the curves is the least classical energy at which the two states meet, with the carrier at its band's edge. Tunnelling or a crossing off the line can make a real activation energy far lower, and a repulsive centre's field adds to it. Marcus's is (released − λ)²/4λ, for the mean relaxation energy λ, where the two are within twofold. A capture is inverted if it releases more than the final charge's relaxation energy. Light's energies are vertical ones, between the level and that band's edge. They're given where they lie in the gap and both charges keep the carrier on the defect, and don't show that it glows. A width is at half height, for a Gaussian. It takes one vibration along the line for all those in the cell, and so is narrower than they would give wherever soft and stiff ones both take part. A cross-section is for direct capture by many phonons alone, into one final structure, and is the coefficient over √(3kT/m), with the density-of-states mass. It leaves out capture through excited or hydrogen-like states, other vibrations, Auger capture and light, so a real one can be far larger. The carrier is taken to be in its band, though many oxides trap holes by themselves. A host's atom between the sites, with an empty site beside it, has sometimes just swung aside by about 1 Å, with its bonds whole. A small v is a vacancy.", "notes_with_values_in_HSE06_unless_they_name_another_method": ["Some of these results are doubtful; see the notes after them."], "band_gap_eV": {"HSE06": 1.14, "DD-r²SCAN": 1.15, "HISS": 1.42, "r²SCAN": 0.77}, "level_above_valence_band_eV": {"HSE06": 0.29, "DD-r²SCAN": 0.26, "HISS": 0.37, "r²SCAN": 0.15}, "distance_between_the_minima_u½Å": {"HSE06": 1.93, "DD-r²SCAN": 1.77, "HISS": 1.91, "r²SCAN": 1.58}, "longest_move_of_an_atom_Å": {"HSE06": 0.12, "DD-r²SCAN": 0.11, "HISS": 0.12, "r²SCAN": 0.09}, "states": [{"charge": 1, "net_spin_μB": 1, "structure_in_HSE06": "One Sb lies on a 4-fold site of Si, with 3 Si at 2.53 to 2.54 Å and 1 Au at 2.62 Å. One Au lies on a 4-fold site of Si, with 3 Si at 2.41 to 2.43 Å and 1 Sb at 2.62 Å. Those two atoms are 2.62 Å apart.", "relaxation_energy_eV": {"HSE06": 0.11, "DD-r²SCAN": 0.1, "HISS": 0.12, "r²SCAN": 0.05}, "phonon_energy_meV": {"HSE06": 16, "DD-r²SCAN": 17, "HISS": 18, "r²SCAN": 15}, "Huang_Rhys_factor": {"HSE06": 6.9, "DD-r²SCAN": 5.9, "HISS": 6.9, "r²SCAN": 3.4}}, {"charge": 0, "net_spin_μB": 2, "structure_in_HSE06": "One Sb lies on a 4-fold site of Si, with 3 Si at 2.53 Å and 1 Au at 2.62 Å. One Au lies on a 4-fold site of Si, with 3 Si at 2.40 Å and 1 Sb at 2.62 Å. Those two atoms are 2.62 Å apart.", "relaxation_energy_eV": {"HSE06": 0.12, "DD-r²SCAN": 0.11, "HISS": 0.14, "r²SCAN": 0.08}, "phonon_energy_meV": {"HSE06": 17, "DD-r²SCAN": 17, "HISS": 18, "r²SCAN": 17}, "Huang_Rhys_factor": {"HSE06": 7.4, "DD-r²SCAN": 6.5, "HISS": 7.9, "r²SCAN": 4.9}}], "electron_capture": {"reaction": "Au_Si–Sb_Si(+1) + e⁻ → Au_Si–Sb_Si(0)", "centre": "attractive", "energy_released_eV": {"HSE06": 0.85, "DD-r²SCAN": 0.88, "HISS": 1.05, "r²SCAN": 0.63}, "barrier_rests_on_an_extended_curve_in": "DD-r²SCAN, HISS and r²SCAN", "barrier_on_the_curves_eV": {"HSE06": 1.24, "DD-r²SCAN": 1.52, "HISS": 1.71, "r²SCAN": 0.84}, "Marcus's_barrier_eV": {"HSE06": 1.12, "DD-r²SCAN": 1.45, "HISS": 1.57, "r²SCAN": 1.17}, "emitted_light_eV": {"HSE06": 0.72, "DD-r²SCAN": 0.77, "HISS": 0.91, "r²SCAN": 0.54}, "its_width_at_0_K_eV": {"HSE06": 0.11, "DD-r²SCAN": 0.1, "HISS": 0.12, "r²SCAN": 0.09}, "absorbed_light_that_frees_the_carrier_eV": {"HSE06": 0.96, "DD-r²SCAN": 0.98, "HISS": 1.18, "r²SCAN": 0.68}, "doubts_on_the_cross_section": "In HSE06 the capture releases over three times its relaxation energy, where one vibration gives far too little, and other routes usually take over. An attractive centre often captures much faster through its hydrogen-like states.", "direct_multiphonon_cross_section_at_300_K_cm²": {"HSE06": "under 1e-24", "DD-r²SCAN": "under 1e-24", "HISS": "under 1e-24", "r²SCAN": 2.3e-24}, "in_HSE06": {"coupling_eV_per_u½Å": 0.0035, "coupling_taken_at": "Au_Si–Sb_Si(0)", "Sommerfeld_factor_at_300_K": 7.4}}, "hole_capture": {"reaction": "Au_Si–Sb_Si(0) + h⁺ → Au_Si–Sb_Si(+1)", "centre": "neutral", "energy_released_eV": {"HSE06": 0.29, "DD-r²SCAN": 0.26, "HISS": 0.37, "r²SCAN": 0.15}, "barrier_rests_on_an_extended_curve_in": "HSE06, DD-r²SCAN, HISS and r²SCAN", "barrier_on_the_curves_eV": {"HSE06": 0.09, "DD-r²SCAN": 0.09, "HISS": 0.1, "r²SCAN": 0.05}, "Marcus's_barrier_eV": {"HSE06": 0.06, "DD-r²SCAN": 0.06, "HISS": 0.1, "r²SCAN": 0.02}, "emitted_light_eV": {"HSE06": 0.18, "DD-r²SCAN": 0.17, "HISS": 0.24, "r²SCAN": 0.09}, "its_width_at_0_K_eV": {"HSE06": 0.09, "DD-r²SCAN": 0.09}, "absorbed_light_that_frees_the_carrier_eV": {"HSE06": 0.41, "DD-r²SCAN": 0.38, "HISS": 0.51, "r²SCAN": 0.23}, "direct_multiphonon_cross_section_at_300_K_cm²": {"HSE06": 3.7e-15, "DD-r²SCAN": 3.1e-15, "HISS": 1.8e-15, "r²SCAN": 1.3e-14}, "its_range_among_the_hybrids_in_decades": 0.3, "in_HSE06": {"coupling_eV_per_u½Å": 0.02, "coupling_taken_at": "Au_Si–Sb_Si(+1)", "Sommerfeld_factor_at_300_K": 1.0, "coefficient_at_300_K_cm³_per_s": 5.8e-08, "cross_section_cm²": {"150 K": 1e-15, "450 K": 6.2e-15}, "its_activation_energy_near_300_K_eV": 0.04}}, "agreement_between_methods": {"the_level_lies": {"in the gap's lower half": "HSE06, DD-r²SCAN, HISS and r²SCAN"}, "the_lower_barrier_on_the_curves_is": {"the hole's": "HSE06, DD-r²SCAN, HISS and r²SCAN"}, "the_electron's_capture_is": {"inverted": "HSE06, DD-r²SCAN, HISS and r²SCAN"}, "the_hole's_capture_is": {"inverted": "HSE06, DD-r²SCAN, HISS and r²SCAN"}, "range_of_λ_among_the_hybrids_as_percent_of_its_mean": 25}, "atoms_in_HSE06": {"orbital_that_takes_the_carrier": "By Löwdin's projections at x = 0.5 and one k-point, which can make like atoms differ, it has 22% on Si2 (mostly p), 21% on Si1 (mostly p) and 10% on Au1 (mostly d), and 15% on the half of the atoms that is furthest from the defect.", "bonds_and_near_distances_that_change_most_Å_from_+1_to_0": ["Si7–Si1 2.399 → 2.350", "Si2–Si8 2.398 → 2.350", "Si9–Si7 2.397 → 2.361", "Si10–Si8 2.397 → 2.361", "Si3–Au1 2.425 → 2.396", "Si10–Si11 2.376 → 2.357"], "columns": "atom | place at x = 0, in Å from the defect's middle | move to x = 1, in Å | moments at x = 0 and 1, in μB", "nearest_atoms": ["Sb1 | -0.76 0.76 -0.76 | 0.06 -0.01 0.01 | 0.03 0.03", "Au1 | 0.76 -0.76 0.76 | 0.06 -0.01 0.01 | 0.19 0.40", "Si1 | 2.23 -2.04 -0.64 | -0.08 -0.06 -0.06 | 0.05 0.21", "Si2 | 2.23 0.64 2.04 | -0.08 0.06 0.06 | 0.05 0.21", "Si3 | -0.71 -2.12 2.12 | 0.06 0.02 -0.02 | 0.21 0.21", "Si4 | -2.18 -0.73 -2.21 | 0.03 0.01 0.01 | 0.00 0.01", "Si5 | -2.18 2.21 0.73 | 0.03 -0.01 -0.01 | 0.00 0.01", "Si6 | 0.78 2.19 -2.19 | 0.00 0.01 -0.01 | 0.02 0.01", "Si7 | 0.71 -3.32 -1.99 | 0.01 -0.06 -0.07 | 0.00 0.05", "Si8 | 0.71 1.99 3.32 | 0.01 0.07 0.06 | 0.00 0.05", "Si9 | 2.07 -4.71 -3.38 | -0.01 -0.04 -0.04 | 0.00 0.03", "Si10 | 2.07 3.39 4.71 | -0.01 0.04 0.04 | 0.00 0.03", "Si11 | 0.71 4.76 6.08 | 0.00 0.03 0.03 | 0.00 0.01"]}, "curves_in_HSE06": {"columns": "x | Q in u½Å | the cell's energy in eV above its own minimum, of Au_Si–Sb_Si(+1) | of Au_Si–Sb_Si(0). Brackets mark a point that the curve leaves out, as one charge's electrons are changing their state there or before it, and a dash one that wasn't obtained.", "points": ["-4.74 | -9.15 | 2.557 | (3.430)", "-3.39 | -6.55 | 1.379 | 2.263", "-2.21 | -4.26 | 0.597 | 1.239", "-1.09 | -2.10 | 0.145 | 0.534", "0.00 | 0.00 | 0.000 | 0.124", "0.25 | 0.48 | 0.007 | 0.070", "0.50 | 0.97 | 0.029 | 0.031", "0.75 | 1.45 | 0.065 | 0.008", "1.00 | 1.93 | 0.113 | 0.000", "2.06 | 3.98 | (0.174) | 0.141", "3.18 | 6.14 | – | 0.578", "4.75 | 9.18 | – | 1.567", "5.75 | 11.10 | – | 2.622"]}, "host_crystal": {"primitive_cell_Å": ["0.0000 2.7221 -2.7221", "-2.7221 -2.7221 0.0000", "0.0000 2.7221 2.7221"], "supercell_matrix": [[-3, -6, -3], [-3, 0, 3], [-3, 0, -3]], "nearest_image_Å": 16.3, "means_over_directions_in_HSE06": {"optical_permittivity": 11.22, "static_permittivity": 11.2}, "masses_of_one_band_and_valley_in_HSE06": {"electron": {"density_of_states": 0.32, "harmonic_mean": 0.26}, "hole": {"density_of_states": 0.57, "harmonic_mean": 0.22}}}, "notes_on_the_results": {"notes_with_values_in_HSE06_unless_they_name_another_method": ["Au_Si–Sb_Si(0) has parallel spins that are shared among several atoms, which a hybrid's single determinant may favour too much.", "In the search for starts Au_Si–Sb_Si(0) had another spin within 0.1 eV, so its spin is undecided.", "In HISS and r²SCAN the carrier changes its orbital on the defect between the minima. The curves keep to one orbital, so barriers beyond that change are less sure."]}, "run_times": ["HSE06 relaxation and search for lower electronic states in our DFT code, 3 runs (216 atoms): 36 to 41 s each on one H200.", "HSE06 in our DFT code: both charges' relaxations, the points of both curves, and the searches for lower electronic states (216 atoms): 400 s on one H200.", "HSE06 relaxation of the perfect supercell, and band edges in the primitive cell, in our DFT code (216 atoms): 14 s on one H100.", "HSE06 electron–phonon couplings with the band edges in our DFT code (216 atoms): 360 s on one H100.", "DD-r²SCAN in our DFT code: both charges' relaxations, the points of both curves, and the searches for lower electronic states (216 atoms): 765 s on one H200.", "DD-r²SCAN relaxation of the perfect supercell, and band edges in the primitive cell, in our DFT code (216 atoms): 18 s on one H100.", "HISS in our DFT code: both charges' relaxations, the points of both curves, and the searches for lower electronic states (216 atoms): 489 s on one H200.", "HISS relaxation of the perfect supercell, and band edges in the primitive cell, in our DFT code (216 atoms): 37 s on one H200.", "r²SCAN in our DFT code: both charges' relaxations, the points of both curves, and the searches for lower electronic states (216 atoms): 2,309 s on 32 vCPUs (AMD EPYC).", "r²SCAN relaxation of the perfect supercell, and band edges in the primitive cell, in our DFT code (216 atoms): 38 s on 32 vCPUs (AMD EPYC)."]}